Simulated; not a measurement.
{"formula": "Sc4FeZn", "space_group": "C2/c", "property": "Bader charges", "method": {"name": "r²SCAN, with Bader's analysis of the density", "program": "our DFT code", "known_error": "In our tests on over 100 crystals, our DFT code's and VASP's mean charges of an element differed by 0.01 e in the median, and by about 0.3 e at most, in perchlorates, where our DFT code's match a calculation with all the electrons."}, "notes": ["Sites are numbered by element in the order of the structure's list, and are given only where an element's atoms differ by 0.05 e or more.", "A Bader charge is not an oxidation state: in a salt it's usually smaller, and in an alloy it also counts how the atoms share the space.", "Our own script averages the atoms' charges, and gives any maximum of the density on a bond between two like atoms of a non-metal or metalloid to those atoms.", "Electrons between the atoms, as in an electride, count as an atom's unless the density has a maximum there.", "The remaining notes are on the crystal's structure and ground state.", "r²SCAN puts the magnetic metals Cr, Fe and Co too low in energy beside many of their compounds, so one that has been made can seem unstable, most of all where that element is among its competing phases.", "r²SCAN can give a metal moments that are too large, or that the real one lacks, and can choose the wrong order."], "structure": {"cell": {"a": 7.939, "b": 11.758, "c": 5.532, "beta": 107.2}, "sites": [["Sc", "8f", 0.1039, 0.1752, 0.0463], ["Sc", "8f", 0.2128, 0.4207, 0.39], ["Fe", "4e", 0, 0.0015, 0.25], ["Zn", "4e", 0, 0.6266, 0.25]], "relaxed_in": "r²SCAN", "starting_structure": "a calculated one from the Alexandria database"}, "values": {"mean_charges_e": {"Sc": 1.14, "Fe": -2.36, "Zn": -2.2}, "charges_of_unlike_sites_e": {"Sc1": 1.07, "Sc2": 1.21}, "mean_basin_volumes_Å3": {"Sc": 15.4, "Fe": 26.8, "Zn": 35.0}}, "ground_state": {"method": "r²SCAN", "program": "our DFT code", "energy_above_hull_meV_per_atom": 96, "magnetic_order": "antiferromagnetic"}, "run_times": {"this_property": ["Our DFT code, r²SCAN single point with Bader charges (24 atoms, 216 k-points, spin-polarised): 3.7 min on 16 vCPUs (AMD EPYC)."]}}